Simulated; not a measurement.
{"formula": "CuWO3F2", "space_group": "P2_1/m", "property": "lattice thermal conductivity", "of": {"temperature_K": 600}, "method": {"name": "the phonons' Boltzmann equation with three-phonon, four-phonon and isotope scattering but none by spins, and wave-like tunnelling between branches, on forces from r²SCAN", "program": "The DFT code, phono3py 4.13 and FourPhonon 1.3, with our own scripts for the force constants", "known_error": "In our test of r²SCAN near 300 K on 7 crystals with such strongly damped phonons, it was typically a factor of 1.4 from the measured value, and mostly too low. None of those was a metal or a magnet, or held hydrogen."}, "notes": ["The crystal is taken as perfectly ordered, and any mixing of its elements on one kind of site, as in a solid solution, would usually lower the conductivity, and greatly if their masses differ widely.", "The conductivity is a mean over directions, for the perfect lattice as it is at 0 K, whether or not that survives to this temperature.", "The force constants were fitted to the forces in 50 randomly displaced supercells, with Born charges found by perturbation theory with PBEsol+U, on the crystal as relaxed in that, with a U of 7 eV on Cu and 6.2 eV on W.", "The forces are those of the antiferromagnetic state that was calculated, at 0 K. Heat that the spins carry is left out, and so is their scattering of phonons. That scattering would lower the lattice's part, above all where the spins are disordered. In our test at 300 K, MnF₂, MnO and MnTe, and NiO and Fe₂O₃ with a U, came out at 0.7 to 1.4 times their measured conductivities, but Cr₂O₃ at 3.4 times.", "The strongest bonds set the cubic forces' share, which says little of a loosely held atom.", "The carriers' medians are weighted by the heat that each mode carries, and that of the free path needn't be the product of the other two. These medians follow whichever modes still carry the heat, so more scattering can raise them.", "Branches are counted from the lowest at each wavevector.", "The phonons' mesh has 585 wavevectors, and a listed mode's share of the heat is that of all its equivalent wavevectors together. The modes nearest Γ also stand for the longer waves that the mesh misses, so their shares, and those of the lowest frequencies, depend on the mesh. The four-phonon rates are sampled at random, so the lifetime and share of a mode that is scattered mostly that way can be far off.", "Tunnelling between branches is in the conductivity, and is left out of the shares of the heat and of the medians.", "The grains' walls are taken to scatter every phonon. The values by axis within one grain have the bulk crystal's tunnelling.", "An element's sites are numbered in the order in which the structure lists them.", "The heat capacity and the diffusivity too are the vibrations' alone.", "Wavevectors q are in the reciprocal axes of the conventional cell.", "The values leave out spin–orbit coupling.", "The remaining notes are on the crystal's structure and ground state.", "r²SCAN can choose the wrong magnetic order, or give one to a crystal that really has none."], "caution": "Some of these results are doubtful; see the notes after them.", "values": {"conductivity_W_per_m_K": 2.1, "conductivity_by_axis_W_per_m_K": {"a": 2.6, "b": 1.6, "c": 2.4}, "principal_conductivities_W_per_m_K": [1.6, 1.8, 2.9], "isotopically_pure_conductivity_W_per_m_K": 2.1, "conductivity_in_100_nm_grains_W_per_m_K": 2.0, "conductivity_by_axis_within_one_100_nm_grain_W_per_m_K": {"a": 2.5, "b": 1.5, "c": 2.3}, "frequency_below_which_heat_is_carried_in_100_nm_grains_cm-1": {"50%": 83, "90%": 734}, "percent_of_heat_by_the_lowest_three_branches_in_100_nm_grains": 44, "lattice_thermal_diffusivity_mm2_per_s": 0.7, "isochoric_heat_capacity_MJ_per_m3_K": 3.01, "heat_carriers": {"median_free_path_nm": 2.6, "median_speed_km_per_s": 2.4, "median_lifetime_ps": 1.1, "percent_of_heat_capacity_that_carries_half_the_heat": 2.9}, "frequency_below_which_heat_is_carried_cm-1": {"50%": 75, "90%": 732}, "percent_of_heat_by_frequency_cm-1": {"0 to 100": 58, "100 to 200": 15, "200 to 300": 5, "300 to 400": 6, "400 to 500": 1, "500 to 600": 0, "600 to 700": 3, "700 to 800": 6, "800 to 900": 3, "over 900": 2}, "percent_of_heat_by_branch": {"1": 21, "2": 17, "3": 10, "4": 5, "5": 4, "6": 4, "7 to 42": 39}, "modes_that_carry_the_most_heat": [{"branch": 3, "at": "q = (0, 0, 1/9)", "equivalent_wavevectors": 2, "frequency_cm-1": 37, "speed_km_per_s": 5.1, "lifetime_ps": 6.9, "percent_of_heat": 1.8}, {"branch": 1, "at": "q = (1/13, 1/5, 0)", "equivalent_wavevectors": 4, "frequency_cm-1": 25, "speed_km_per_s": 3.4, "lifetime_ps": 8.4, "percent_of_heat": 1.7}, {"branch": 1, "at": "q = (1/13, 0, 0)", "equivalent_wavevectors": 2, "frequency_cm-1": 16, "speed_km_per_s": 2.3, "lifetime_ps": 28, "percent_of_heat": 1.5}, {"branch": 1, "at": "q = (0, 0, 1/9)", "equivalent_wavevectors": 2, "frequency_cm-1": 17, "speed_km_per_s": 2.3, "lifetime_ps": 26, "percent_of_heat": 1.4}, {"branch": 3, "at": "q = (1/13, 1/5, 0)", "equivalent_wavevectors": 4, "frequency_cm-1": 46, "speed_km_per_s": 5.0, "lifetime_ps": 2.9, "percent_of_heat": 1.2}, {"branch": 2, "at": "q = (1/13, 1/5, 0)", "equivalent_wavevectors": 4, "frequency_cm-1": 31, "speed_km_per_s": 3.5, "lifetime_ps": 5.5, "percent_of_heat": 1.2}, {"branch": 3, "at": "q = (1/13, 0, 0)", "equivalent_wavevectors": 2, "frequency_cm-1": 42, "speed_km_per_s": 5.5, "lifetime_ps": 3.9, "percent_of_heat": 1.2}, {"branch": 2, "at": "q = (0, 1/5, 1/9)", "equivalent_wavevectors": 4, "frequency_cm-1": 25, "speed_km_per_s": 2.4, "lifetime_ps": 12, "percent_of_heat": 1.2}], "heat_capacity_weighted_anharmonic_linewidth_percent_of_frequency": 7.6, "cubic_forces_at_classical_thermal_displacements_percent_of_harmonic": 21, "four_phonon_percent_of_heat_carrying_phonons_scattering": 25, "tunnelling_percent_of_conductivity": 30}, "structure": {"cell": {"a": 3.689, "b": 9.606, "c": 5.218, "beta": 106.07}, "sites": [["Cu", "2a", 0, 0, 0], ["W", "2e", 0.2139, 0.25, 0.5307], ["O", "2e", 0.7445, 0.25, 0.6149], ["O", "4f", 0.1244, 0.1094, 0.3082], ["F", "4f", 0.3418, 0.1104, 0.8561]], "relaxed_in": "r²SCAN", "starting_structure": "a calculated one from the Materials Project"}, "ground_state": {"method": "r²SCAN", "program": "dft", "energy_above_hull_meV_per_atom": 0, "magnetic_order": "antiferromagnetic"}, "notes_on_the_results": {"notes": ["The direction of the lowest principal value lies along b.", "The conductivity would be 31% higher without four-phonon scattering, and 2% lower in the relaxation-time approximation.", "Our own correction for the longest sound waves, which phono3py's mesh samples poorly, gives 6% of the conductivity.", "Tunnelling isn't calculated again for the mean values without four-phonon scattering, with one isotope of each element and in grains, but is held at 0.64 W/(m K).", "By the fitted force constants, the lowest optical mode at Γ is 48 cm⁻¹, with 43% of its kinetic energy on O (42% on O2), 29% on W and 28% on F; and the lowest mode of the waves that double the cell, at q = (1/2, 0, 0), is 29 cm⁻¹, with 36% of its kinetic energy on O (19% on O2 and 18% on O1), 33% on Cu and 22% on F. Under 40 cm⁻¹ the fit can be off by tens of cm⁻¹, and can hide a weak instability.", "At 600 K its phonons are strongly damped. Heat then also shifts their frequencies, which is left out, and can change the value by a third or more.", "A separate calculation of its harmonic spectrum, by frozen waves, found no imaginary mode at its own wavevectors.", "The remaining notes are on the crystal's structure and ground state.", "Without a U, the gap in r²SCAN of a compound with moments on an open d shell can be several times too narrow."]}, "run_times": {"this_property": ["Drawing of randomly displaced supercells: 2 s on 4 vCPUs (Intel Xeon).", "r²SCAN single point, 54 runs (spin-polarised): from 34 s (84 atoms, 2×2×2 k-mesh) to 4.0 min (140 atoms, 18 k-points) on 16 vCPUs (AMD EPYC), summing to 67 min.", "PBEsol+U single point, 2 runs (28 atoms, 24 k-points, spin-polarised): 13 to 19 s each on 4 vCPUs (AMD EPYC).", "PBEsol+U single point (28 atoms, 108 k-points, spin-polarised): 21 s on 16 vCPUs (AMD EPYC).", "PBEsol+U search for the lowest filling of the orbitals (28 atoms, 8 k-points, spin-polarised, light settings): 42 s on 4 vCPUs (AMD EPYC).", "PBEsol+U relaxation (28 atoms, 24 k-points, spin-polarised, 7 steps): 17 s on 16 vCPUs (AMD EPYC).", "PBEsol+U single point with band energies, 2 runs (28 atoms, 108 k-points, spin-polarised): 39 s (bands at 88 k-points) and 47 s (bands at 40 k-points) on 16 vCPUs (AMD EPYC).", "PBEsol+U DFPT permittivity and Born charges with their ground state (28 atoms, 40 k-points, 160-point k-mesh for the field's response in a reduced basis, spin-polarised): 6.9 min on 16 vCPUs (AMD EPYC).", "phono3py and FourPhonon, phonon Boltzmann transport with three-phonon scattering and randomly sampled four-phonon processes, after a fit of force constants to given forces (14 atoms, 585 three-phonon q-points): 6.7 min on 16 vCPUs (AMD EPYC).", "Together these used 22 vCPU-hours."]}}